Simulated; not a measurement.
{"material": "amorphous Hf₀.₉Ga₀.₁O₁.₄₂N₀.₃₅ on 4H-SiC", "family": "amorphous insulators on GaN and silicon carbide", "design": {"channel": "4H-SiC", "host": "Hf", "guest": "Ga", "share": 0.1, "nitrogen": 0.2}, "what": "one cell of amorphous Hf₀.₉Ga₀.₁O₁.₄₂N₀.₃₅", "formula": "Ga4Hf35N14O55", "method": "Quenched from the melt with the learned potential PET-MAD, which also gave the vibrations, and relaxed with its cell in r²SCAN (our DFT code). The gap with vibrations is from one snapshot, so its difference from the gap at rest is noisy. A gap is at Γ. It passes over one filled level for every 20 anions, and up to as many empty ones that are spread over fewer than ten atoms. The optical permittivity is from r²SCAN in VASP.", "check_against_measurements": {"summary": "Barriers for holes were compared with 18 photoemission values from three groups, mostly of simple oxides on GaN. A change of insulator within one group's values was 0.63 eV off, against 1.03 eV for predicting no change, but among the metal oxides alone it was hardly better than predicting no change. Barriers for electrons failed the same check (1.6 eV off, no better than no change), and oxynitrides, the interface's own dipole and the other properties are unchecked.", "properties": {"barrier for holes": {"bar": "missed, with an error in a change of 0.63 eV, where 0.5 was allowed and predicting no change gives 1.03", "least_change_taken_as_resolved": "0.65 eV"}}, "failed": {"barrier for electrons": "an error in a change of 1.63 eV, against a bar of 0.50 and 1.60 for predicting no change"}}, "known_limit": "Against 12 measured cases on GaN and SiC, ten of this method's conduction edges were within about 0.8 eV, as often high as low. MgO's was about 3 eV too low, and that of an oxide of Al and Ti 1.5 eV too high. So a change in the barrier for electrons between insulators was no better than predicting none.", "caveats": ["By our own rule, a cell is partly crystallised if its cations' strongest Bragg peak is over half a perfect crystal's. Glassy ones have 0.15 to 0.4 of it, and some lie between.", "The hybrid's gaps of these glasses can miss those of real films by about 2 eV either way. Silica's is 9.9 eV against a measured 8.9 (Afanas'ev and Stesmans, 2000), and MgO's barriers on GaN are 2.3 eV for holes and 0.1 for electrons, against a measured 1.2 and 2.8 (Supardan and colleagues, 2019)."], "quench_ps": 13.8, "partly_crystallised": false, "density_g_cm3": 8.978, "optical_permittivity_zz": 4.613, "gap_ev": {"r2scan": 3.535, "hse06": 4.387, "dielectric_dependent_pbe0": 4.862, "dielectric_dependent_pbe0_with_vibrations": 4.551}, "cations": {"Ga": {"anions_around": 4.0, "median_bond_angstrom": 1.866}, "Hf": {"anions_around": 6.229, "median_bond_angstrom": 2.118}}, "largest_force_left_ev_angstrom": 0.053, "structure_from_learned_potential": {"lattice_angstrom": [[11.2, 0.0, 0.0], [0.0, 11.2, 0.0], [0.0, 0.0, 11.2]], "sites_fractional": [["Hf", 0.7894, 0.6151, 0.2873], ["O", 0.8264, 0.831, 0.8677], ["O", 0.3333, 0.52, 0.9795], ["Hf", 0.8052, 0.4603, 0.011], ["Hf", 0.3247, 0.7935, 0.1646], ["O", 0.8109, 0.5689, 0.4638], ["O", 0.3355, 0.3428, 0.6332], ["Hf", 0.633, 0.3602, 0.2384], ["O", 0.6204, 0.1421, 0.7639], ["O", 0.4147, 0.6348, 0.1909], ["N", 0.5834, 0.7775, 0.4378], ["O", 0.9553, 0.2232, 0.1659], ["O", 0.1793, 0.5971, 0.52], ["N", 0.7519, 0.2963, 0.9458], ["Hf", 0.4789, 0.655, 0.3638], ["Ga", 0.7274, 0.7458, 0.5118], ["Hf", 0.1813, 0.6423, 0.6951], ["O", 0.8452, 0.0572, 0.4468], ["Hf", 0.8369, 0.6878, 0.752], ["Hf", 0.1785, 0.401, 0.528], ["O", 0.1694, 0.6618, 0.1213], ["Hf", 0.4683, 0.2108, 0.6991], ["Hf", 0.0371, 0.7498, 0.192], ["Hf", 0.3022, 0.1762, 0.9451], ["O", 0.3281, 0.1071, 0.7583], ["O", 0.0759, 0.2564, 0.5983], ["O", 0.3328, 0.9549, 0.5247], ["Hf", 0.4741, 0.3631, 0.4837], ["N", 0.0113, 0.8573, 0.0291], ["O", 0.4701, 0.3117, 0.2955], ["O", 0.5676, 0.0484, 0.3228], ["O", 0.9707, 0.2385, 0.8293], ["Hf", 0.6731, 0.1566, 0.4458], ["Hf", 0.4919, 0.9355, 0.4399], ["O", 0.1672, 0.3993, 0.1838], ["Hf", 0.9911, 0.3789, 0.2526], ["O", 0.4736, 0.5529, 0.5068], ["N", 0.6171, 0.7468, 0.0346], ["N", 0.1884, 0.3369, 0.9195], ["Hf", 0.8281, 0.3967, 0.522], ["Ga", 0.8524, 0.9292, 0.3472], ["N", 0.3508, 0.7924, 0.9809], ["Ga", 0.0267, 0.3501, 0.7283], ["Hf", 0.0396, 0.0173, 0.1407], ["Hf", 0.7795, 0.833, 0.0471], ["Hf", 0.788, 0.2255, 0.7675], ["O", 0.1498, 0.1267, 0.0432], ["Hf", 0.7692, 0.1244, 0.1105], ["N", 0.8512, 0.77, 0.3905], ["O", 0.5349, 0.547, 0.8592], ["Hf", 0.3226, 0.426, 0.8223], ["Hf", 0.6886, 0.9663, 0.7121], ["Hf", 0.2814, 0.2822, 0.2727], ["O", 0.6032, 0.4523, 0.071], ["Hf", 0.175, 0.812, 0.9231], ["O", 0.3492, 0.2354, 0.1121], ["O", 0.9902, 0.6745, 0.6536], ["O", 0.1487, 0.4564, 0.7128], ["O", 0.8562, 0.6947, 0.1395], ["O", 0.1224, 0.2779, 0.3727], ["N", 0.4401, 0.2946, 0.875], ["O", 0.3497, 0.5798, 0.7201], ["O", 0.0057, 0.4623, 0.4965], ["O", 0.6958, 0.6293, 0.6539], ["N", 0.8503, 0.965, 0.187], ["O", 0.8074, 0.4422, 0.2076], ["N", 0.5041, 0.1904, 0.5222], ["O", 0.6588, 0.3615, 0.4254], ["O", 0.6185, 0.5586, 0.2893], ["O", 0.4576, 0.9144, 0.1653], ["Hf", 0.0035, 0.6452, 0.4661], ["N", 0.8418, 0.0563, 0.7519], ["O", 0.7668, 0.2334, 0.5852], ["Hf", 0.95, 0.9739, 0.8681], ["O", 0.8123, 0.5814, 0.8886], ["O", 0.7279, 0.2063, 0.2707], ["O", 0.6788, 0.9906, 0.0247], ["O", 0.0938, 0.7837, 0.3784], ["O", 0.987, 0.5772, 0.2885], ["O", 0.7865, 0.8295, 0.6406], ["O", 0.0591, 0.0462, 0.3234], ["O", 0.3586, 0.808, 0.3543], ["O", 0.2388, 0.8065, 0.7245], ["O", 0.9013, 0.2933, 0.3959], ["O", 0.3136, 0.0976, 0.3019], ["O", 0.5911, 0.2112, 0.107], ["Hf", 0.51, 0.8912, 0.9711], ["Hf", 0.2246, 0.981, 0.6784], ["O", 0.1307, 0.6415, 0.8777], ["N", 0.9828, 0.434, 0.0421], ["O", 0.5606, 0.3889, 0.6595], ["N", 0.1224, 0.9685, 0.8298], ["Hf", 0.5344, 0.5595, 0.6856], ["O", 0.1113, 0.0118, 0.5397], ["Hf", 0.5005, 0.6045, 0.0246], ["Hf", 0.0299, 0.2582, 0.9936], ["Hf", 0.1586, 0.5031, 0.0286], ["Ga", 0.5794, 0.3064, 0.9656], ["N", 0.1738, 0.8942, 0.193], ["O", 0.8707, 0.4002, 0.6986], ["O", 0.628, 0.9944, 0.5469], ["O", 0.9205, 0.0918, 0.9993], ["Hf", 0.0053, 0.1503, 0.4623], ["O", 0.5594, 0.8882, 0.802], ["O", 0.3092, 0.4056, 0.4057], ["Hf", 0.2013, 0.9365, 0.3813], ["Hf", 0.4562, 0.0936, 0.1781], ["O", 0.4257, 0.0557, 0.995]]}, "structure_after_r2scan": {"lattice_angstrom": [[11.05, -0.04, -0.073], [-0.04, 11.152, 0.036], [-0.073, 0.036, 11.41]], "sites_fractional": [["Hf", 0.7878, 0.6142, 0.2897], ["O", 0.8228, 0.8375, 0.8619], ["O", 0.3322, 0.523, 0.9838], ["Hf", 0.8014, 0.4665, 0.0113], ["Hf", 0.3253, 0.7953, 0.1643], ["O", 0.8068, 0.5711, 0.4658], ["O", 0.3395, 0.3444, 0.6253], ["Hf", 0.6328, 0.3588, 0.2379], ["O", 0.6191, 0.1417, 0.7591], ["O", 0.4175, 0.6378, 0.1896], ["N", 0.5865, 0.7753, 0.4326], ["O", 0.96, 0.2187, 0.1668], ["O", 0.184, 0.5975, 0.5235], ["N", 0.7523, 0.3031, 0.9412], ["Hf", 0.4756, 0.6522, 0.3658], ["Ga", 0.7318, 0.744, 0.5098], ["Hf", 0.1819, 0.6402, 0.6965], ["O", 0.8436, 0.0557, 0.4429], ["Hf", 0.8404, 0.6913, 0.7521], ["Hf", 0.1834, 0.4022, 0.5278], ["O", 0.166, 0.6633, 0.1216], ["Hf", 0.465, 0.2119, 0.6955], ["Hf", 0.0366, 0.7496, 0.1962], ["Hf", 0.3004, 0.1746, 0.9449], ["O", 0.3227, 0.1089, 0.7578], ["O", 0.0768, 0.2556, 0.5966], ["O", 0.3325, 0.9471, 0.5271], ["Hf", 0.4772, 0.3618, 0.4817], ["N", 0.0065, 0.859, 0.028], ["O", 0.4701, 0.3044, 0.2956], ["O", 0.5664, 0.0473, 0.3243], ["O", 0.9716, 0.2365, 0.8278], ["Hf", 0.6756, 0.156, 0.444], ["Hf", 0.4925, 0.9343, 0.441], ["O", 0.1673, 0.401, 0.1848], ["Hf", 0.9896, 0.3778, 0.2498], ["O", 0.4797, 0.5526, 0.5112], ["N", 0.6184, 0.7474, 0.029], ["N", 0.1859, 0.3407, 0.9239], ["Hf", 0.83, 0.3975, 0.5226], ["Ga", 0.8548, 0.9285, 0.3448], ["N", 0.3473, 0.795, 0.9826], ["Ga", 0.0285, 0.3467, 0.7252], ["Hf", 0.0394, 0.0194, 0.1419], ["Hf", 0.7846, 0.8341, 0.0433], ["Hf", 0.7853, 0.2283, 0.7629], ["O", 0.1451, 0.1238, 0.0356], ["Hf", 0.7689, 0.1223, 0.1128], ["N", 0.8558, 0.7695, 0.3911], ["O", 0.5302, 0.538, 0.8618], ["Hf", 0.3251, 0.4319, 0.8324], ["Hf", 0.6877, 0.9641, 0.7117], ["Hf", 0.2806, 0.2829, 0.2731], ["O", 0.6034, 0.4537, 0.0736], ["Hf", 0.1714, 0.8094, 0.9209], ["O", 0.3434, 0.2334, 0.1133], ["O", 0.9916, 0.6765, 0.6518], ["O", 0.1541, 0.4521, 0.7127], ["O", 0.8528, 0.6983, 0.1463], ["O", 0.1241, 0.2782, 0.3742], ["N", 0.4387, 0.2939, 0.8742], ["O", 0.3522, 0.5796, 0.7212], ["O", 0.0065, 0.464, 0.5047], ["O", 0.6975, 0.627, 0.662], ["N", 0.85, 0.9642, 0.1867], ["O", 0.8062, 0.4431, 0.2079], ["N", 0.5031, 0.1882, 0.5223], ["O", 0.6603, 0.357, 0.424], ["O", 0.6149, 0.5542, 0.292], ["O", 0.4583, 0.9171, 0.1617], ["Hf", 0.0054, 0.6461, 0.4678], ["N", 0.8401, 0.0587, 0.7499], ["O", 0.7752, 0.23, 0.5812], ["Hf", 0.9485, 0.9816, 0.8685], ["O", 0.8207, 0.5879, 0.8913], ["O", 0.7286, 0.2047, 0.2698], ["O", 0.679, 0.9906, 0.0239], ["O", 0.0983, 0.781, 0.3793], ["O", 0.9858, 0.5754, 0.2942], ["O", 0.7858, 0.829, 0.638], ["O", 0.056, 0.045, 0.3243], ["O", 0.3609, 0.8097, 0.3509], ["O", 0.2391, 0.8046, 0.7281], ["O", 0.9017, 0.2977, 0.3946], ["O", 0.3119, 0.095, 0.3022], ["O", 0.5915, 0.214, 0.1054], ["Hf", 0.5102, 0.894, 0.9701], ["Hf", 0.2229, 0.979, 0.6773], ["O", 0.1293, 0.6368, 0.877], ["N", 0.9792, 0.4332, 0.0476], ["O", 0.5689, 0.383, 0.6599], ["N", 0.1202, 0.9652, 0.8255], ["Hf", 0.5369, 0.5523, 0.688], ["O", 0.1113, 0.0125, 0.5379], ["Hf", 0.5003, 0.6048, 0.025], ["Hf", 0.0247, 0.2597, 0.992], ["Hf", 0.1548, 0.5038, 0.0299], ["Ga", 0.5805, 0.3078, 0.9636], ["N", 0.1705, 0.894, 0.1966], ["O", 0.8709, 0.4007, 0.6979], ["O", 0.6271, 0.9925, 0.5476], ["O", 0.9144, 0.0946, 0.9998], ["Hf", 0.0049, 0.151, 0.461], ["O", 0.5545, 0.8921, 0.8034], ["O", 0.312, 0.4098, 0.4019], ["Hf", 0.2015, 0.9369, 0.3825], ["Hf", 0.4555, 0.0958, 0.1793], ["O", 0.4272, 0.0598, 0.9961]]}, "run_times": ["r²SCAN and HSE06 on the channel's crystal in our DFT code (8 atoms): 8 s on 16 vCPUs (Intel Xeon).", "melt, quench and vibrations of the glass with PET-MAD, 6 runs (108 atoms): 1,229 to 2,431 s each on 4 vCPUs (AMD EPYC, Intel Xeon).", "r²SCAN relaxation of the glass in our DFT code, 6 runs (108 atoms): 190 to 1,023 s each on 16 vCPUs (AMD EPYC, Intel Xeon).", "levels of the glass in our DFT code, once with HSE06 and twice with dielectric-dependent PBE0, 6 runs (108 atoms): 527 to 1,532 s each on 16 vCPUs (AMD EPYC, Intel Xeon).", "melt and quench of the insulator on the channel with PET-MAD, 10 runs (287 atoms): 1,191 to 4,056 s each on 16 vCPUs (AMD EPYC).", "r²SCAN relaxation of the stack in our DFT code, 10 runs (383 atoms): 319 to 854 s each on 16 vCPUs (AMD EPYC, Intel Xeon)."]}